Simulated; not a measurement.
{"formula": "TmNiSn", "space_group": "Pnma", "property": "orbital make-up of the electronic states", "method": {"name": "r²SCAN, with Löwdin's projections of the states", "program": "our DFT code", "known_error": "In our tests on 61 crystals, our DFT code and VASP agreed within 0.05 eV on a centre and 1 point on a share nine times in ten, but another choice of orbitals often changes a share by 10 to 60% of itself, and typically moves a centre by 0.1 eV, or by 0.3 for an early metal's d and 0.7 for a metal's p."}, "notes": ["Our DFT code projects the states on free atoms' orbitals, made orthogonal by Löwdin's method, and our own script averages over energy, so counts and shares are approximate.", "A shell's centre is the mean energy of the middle 80% of its filled states, over all its element's atoms, and its marks are the means around their 10% and 90% points. Its count includes its share of the bonds, so a formally empty shell has one too.", "Energies are from the Fermi level, and states are counted down to −12 eV, or −17 for Tm 5d, Sn 5s and Sn 5p. A shell may have gaps between its marks, so its centre is a mean and needn't be a level. Weight in a distant band can pull a mark far out, and the centre too.", "Densities of states are of both spins, and are converged to about 5%, except beside narrow peaks and in dips. Those at the Fermi level are averaged over about 0.1 eV, so beside a steep edge they take in its tail.", "The rest of the states lies in shells that aren't named, such as most elements' outer s, or in no orbital, as between the atoms. Most metals' empty p shells aren't projected on, so their neighbours' counts and shares take in part of that weight.", "The d shell of Tm is wide enough to take in part of the neighbours' states, so its weight in the filled states and at the Fermi level can be too high.", "These states are calculated without spin–orbit coupling, which would split Sn 5p.", "The remaining notes are on the crystal's structure and ground state.", "Tm is calculated as trivalent, with its 4f electrons held in the core, so their moment and levels are left out. Its PAW file is pslibrary's, regenerated with an added f projector that was set by agreement with VASP.", "The ground state's values with spin–orbit coupling are our DFT code's without it, plus the changes that VASP finds in r²SCAN, since our DFT code can't add it with our PAW files that hold 4f electrons in the core."], "values": {"filled_shells": {"Tm 5d": {"electrons_per_atom": 2.2, "centre_eV": -2.5, "lower_mark_eV": -6.9, "upper_mark_eV": -0.4}, "Ni 3d": {"electrons_per_atom": 8.9, "centre_eV": -1.78, "lower_mark_eV": -2.8, "upper_mark_eV": -0.9}, "Sn 5s": {"electrons_per_atom": 1.3, "centre_eV": -8.0, "lower_mark_eV": -9.3, "upper_mark_eV": -4.6}, "Sn 5p": {"electrons_per_atom": 3.1, "centre_eV": -2.87, "lower_mark_eV": -5.0, "upper_mark_eV": -0.7}}, "states_at_the_fermi_level_per_eV_per_atom": 0.48, "mean_states_per_eV_per_atom_in_ranges_from_the_fermi_level": {"−1.5 to 0 eV": 0.9, "−0.3 to 0 eV": 0.54, "0 to 0.3 eV": 0.39, "0 to 1.5 eV": 0.48}, "shares_at_the_fermi_level_percent": {"Tm 5d": 36, "Ni 3d": 32, "Sn 5p": 24, "Sn 5s": 1, "the rest": 7}, "states_at_the_fermi_level_per_eV_per_atom_of_its_element": {"Tm 5d": 0.52, "Ni 3d": 0.46, "Sn 5s": 0.02, "Sn 5p": 0.35}}, "structure": {"cell": {"a": 6.992, "b": 4.409, "c": 7.579}, "sites": [["Tm", "4c", 0.0132, 0.25, 0.2026], ["Ni", "4c", 0.298, 0.25, 0.9154], ["Sn", "4c", 0.1904, 0.25, 0.5871]], "relaxed_in": "r²SCAN", "starting_structure": "a calculated one from the Materials Project"}, "ground_state": {"method": "r²SCAN", "program": "our DFT code", "energy_above_hull_meV_per_atom": 0, "magnetic_order_without_4f_moments": "none"}, "notes_on_the_results": {"notes": ["Within 1.5 eV of the Fermi level the density of states, per eV and atom and averaged over about 0.1 eV, is highest (2.73) at the lower end of that range. Within 1.5 eV of the Fermi level it is lowest (0.30) at +0.40 eV."]}, "run_times": {"this_property": ["Our DFT code, r²SCAN single point with density of states (12 atoms, 200 k-points, 1,350-point k-mesh for the density of states): 49 s on 16 vCPUs (AMD EPYC)."]}}